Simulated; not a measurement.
{"formula": "C28H24Co2N6O12", "space_group": "P-1", "property": "effective masses", "method": {"name": "r²SCAN+rVV10 without spin–orbit coupling or phonons, as the bare bands' conductivity masses, averaged over each edge's carriers at 300 K", "program": "The DFT code and BoltzTraP2 26.3.1"}, "notes": ["A carrier's mass is the harmonic mean over directions.", "The distance to the next band is the least at one k-point, among the states within 0.1 eV of the edge.", "The moments are held in their order, which a real crystal may have lost at 300 K. Another order, even of nearly the same energy, can halve or double a heavy mass.", "Values are capped at 50 mₑ. A heavier mass is only rough, and the interpolation's noise can make it far too light.", "Coordinates of k are in the reciprocal axes of the conventional cell.", "The remaining notes are on the crystal's structure and ground state.", "Without a U, the gap in r²SCAN+rVV10 of a compound with moments on an open d shell can be several times too narrow.", "r²SCAN+rVV10 can choose the wrong magnetic order, or give one to a crystal that really has none."], "caution": "Some of these results are doubtful; see the notes after them.", "values": {"electron_mass_mₑ": 3.8, "electron_masses_by_direction_mₑ": {"at 8° from [1−10]": 1.5, "at 7° from [110]": 9.3, "normal to the ab plane": "over 50"}, "electron_mass_within_layers_mₑ": 2.5, "electron_density_of_states_mass_mₑ": 4.7, "effective_density_of_conduction_states_at_300_K_per_cm3": 2.5e+20, "conduction_bottom_at": "zone-boundary point k = (0, 0, 0.5)", "distance_to_the_next_conduction_band_of_its_spin_eV": 0.14, "hole_mass_mₑ": 31, "hole_masses_by_direction_mₑ": {"at 3° from [110]": 13, "at 2° from [1−10]": "over 50", "normal to the ab plane": "over 50"}, "hole_mass_within_layers_mₑ": 21, "hole_density_of_states_mass_mₑ": 11, "effective_density_of_valence_states_at_300_K_per_cm3": 9.3e+20, "valence_top_at": "zone-boundary point k = (0.5, −0.5, 0)", "distance_to_the_next_valence_band_of_its_spin_eV": 0.09}, "structure": {"cell": {"a": 7.69, "b": 7.828, "c": 11.696, "alpha": 101.84, "beta": 96.76, "gamma": 98.39}, "sites": [["N", "2i", 0.0171, 0.3113, 0.1454], ["N", "2i", 0.1542, 0.3189, 0.4549], ["N", "2i", 0.3066, 0.0904, 0.9577], ["H", "2i", 0.0415, 0.1477, 0.8147], ["H", "2i", 0.0622, 0.2749, 0.5035], ["H", "2i", 0.0599, 0.9673, 0.4086], ["H", "2i", 0.2146, 0.714, 0.1201], ["H", "2i", 0.224, 0.6148, 0.904], ["H", "2i", 0.2265, 0.434, 0.5078], ["H", "2i", 0.2595, 0.234, 0.1814], ["H", "2i", 0.29, 0.0241, 0.8708], ["H", "2i", 0.4829, 0.3897, 0.9208], ["H", "2i", 0.4383, 0.1517, 0.6809], ["H", "2i", 0.5254, 0.4519, 0.8081], ["H", "2i", 0.4867, 0.3879, 0.4155], ["Co", "2i", 0.0119, 0.3941, 0.3177], ["C", "2i", 0.034, 0.1944, 0.9076], ["C", "2i", 0.108, 0.7299, 0.0559], ["C", "2i", 0.1143, 0.6735, 0.9363], ["C", "2i", 0.1566, 0.2403, 0.1122], ["C", "2i", 0.169, 0.177, 0.9933], ["C", "2i", 0.1966, 0.0118, 0.3996], ["C", "2i", 0.23, 0.6959, 0.3431], ["C", "2i", 0.2638, 0.1917, 0.4211], ["C", "2i", 0.2776, 0.8109, 0.6587], ["C", "2i", 0.3042, 0.888, 0.3638], ["C", "2i", 0.4369, 0.248, 0.4046], ["C", "2i", 0.4462, 0.0648, 0.031], ["C", "2i", 0.4567, 0.8754, 0.6324], ["C", "2i", 0.4781, 0.9439, 0.3476], ["O", "2i", 0.0688, 0.6556, 0.3614], ["O", "2i", 0.1829, 0.9153, 0.7036], ["O", "2i", 0.2256, 0.6421, 0.6353], ["O", "2i", 0.3181, 0.5787, 0.3083], ["O", "2i", 0.456, 0.4712, 0.8726], ["O", "2i", 0.5122, 0.8657, 0.8641]], "relaxed_in": "r²SCAN+rVV10", "starting_structure": "a measured one from the Crystallography Open Database"}, "ground_state": {"method": "r²SCAN+rVV10", "program": "dft", "energy_above_hull_meV_per_atom": 178, "magnetic_order": "antiferromagnetic", "kind_of_order_is_decided_in_this_method": false}, "notes_on_the_results": {"notes": ["Electrons, whose edge lies at the zone-boundary point k = (0, 0, 0.5): 1.46 mₑ at 8° from [1−10], 9.26 at 7° from [110] and 210 normal to the ab plane, with a harmonic mean of 3.77. Within the layers the mass runs from 1.46 mₑ at 8° from [1−10] to 9.26 at 7° from [110], with a harmonic mean of 2.53. Their density-of-states mass, with all bands and valleys, is 4.69 mₑ. At the edge's own wavevector, the next band of its spin lies 0.32 eV higher. Among the states within 0.1 eV of the edge, that vertical distance falls to about 0.14 eV.", "Holes, whose edge lies at the zone-boundary point k = (0.5, −0.5, 0): 12.6 mₑ at 3° from [110], 63 at 2° from [1−10] and 1800 normal to the ab plane, with a harmonic mean of 31.4. Within the layers the mass runs from 12.6 mₑ at 3° from [110] to 63 at 2° from [1−10], with a harmonic mean of 21.1, or 20.2 with the heavier counted as 50. Their density-of-states mass, with all bands and valleys, is 11.1 mₑ. At the edge's own wavevector, the next band of its spin lies 0.15 eV lower. Among the states within 0.1 eV of the edge, that vertical distance falls to about 0.09 eV.", "HSE06 puts the valence top at zone-boundary point k = (0.5, 0, 0), so the holes' masses may differ from these.", "The gap of these bands, 2.03 eV, is well under HSE06's, 3.61, but HSE06 can overstate the gaps of such compounds, so either may be the nearer.", "The remaining notes are on the crystal's structure and ground state.", "Started from a learned potential's guess instead, DFT relaxes the crystal into another form, with space group P-1 and 9.15 Å³ per atom, which is 4 meV per atom lower.", "The magnetic order is undecided, since the lowest states are too close to rank with confidence."], "on_the_method": {"known_error": "We have no test on magnets or on bands as narrow as its electrons' and holes', whose masses depend strongly on the functional, and whose real carriers often hop as small polarons."}}, "run_times": {"this_property": ["r²SCAN+rVV10 single point with band energies, 5 runs (72 atoms, 72 k-points, spin-polarised): from 2.2 min (bands at 46 k-points) to 10 min (bands at 320 k-points) on 16 vCPUs, summing to 32 min.", "BoltzTraP2, band interpolation and Boltzmann transport (72 atoms, 8 bands, 413 irreducible k-points): 7 s on 4 vCPUs (AMD EPYC).", "Together these used 8.5 vCPU-hours."]}}